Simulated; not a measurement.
{"series": "recombinative desorption, as the reaction changes (crystal: Ge; face: (001)-2×1; cover of the other sites: none; site: neighbouring atoms of two dimers in one row; a guest atom: with one Ga atom as the first atom's partner in its dimer)", "what_changes": "the reaction", "about": "These values are gathered from the members' own records, and the series may have further members that aren't given here. A pair of members is compared in the methods that have both. The methods disagree on it if two put it in opposite orders, each by more than any stated margin, and it's otherwise too close to tell if one is within that margin. Signs are counted likewise. A percentage is null where the mean size is within the margin. Agreement between methods doesn't show that they're right.", "quantities": [{"quantity": "the barrier from the lowest earlier minimum on the surface to the saddle, in eV", "methods_and_checks": ["Plane-wave PAW DFT on slabs in the DFT code, with no zero-point terms. A learned potential proposed the structures, r²SCAN+rVV10 converged them, and any other method is a single point on those. This sort of step missed our check against measurements. Against 6 measured barriers to the desorption of H₂ from Si, Ge and diamond, and of HCl and HBr from Ge, with zero-point terms added and the lowest of our mechanisms for each, r²SCAN+rVV10 was off by 0.33 eV on average (15% of their mean size), and too high in 4. On the same structures the error was 0.34 eV (15%) in HSE06-D3(BJ), 0.43 eV (19%) in rev-vdW-DF2, 0.49 eV (21%) in RPBE. Of 8 differences over 0.3 eV between those cases, r²SCAN+rVV10 had the right sign in 8, and was off by 0.63 eV (39%) on average. Most of the references rest on desorption peaks with an assumed prefactor, and are uncertain by about 15%. The largest misses, on diamond, are each for one mechanism. RPBE has no dispersion term, so can put a state that dispersion binds, as it does a large adsorbed molecule, far too high. The methods' agreement is therefore also counted without it."], "members": [{"member": "Cl* + H* → HCl(g), at neighbouring atoms of two dimers in one row (Ge–Cl and Ge–H)", "note": "Its own record lists a doubt. Its saddle is very loose, or another motion's.", "r²SCAN+rVV10": 1.89, "HSE06-D3(BJ)": 1.85, "rev-vdW-DF2": 1.55, "RPBE": 1.56}, {"member": "H* + H* → H₂(g), at neighbouring atoms of two dimers in one row (Ge–H and Ge–H)", "note": "Its own record lists a doubt.", "r²SCAN+rVV10": 1.61, "HSE06-D3(BJ)": 1.69, "rev-vdW-DF2": 1.29, "RPBE": 1.35}], "agreement": {"margin": 0.03, "all methods but RPBE": {"on_each_member's_sign": {"agree": 2, "disagree": 0}, "on_each_pair's_order": {"agree": 1, "disagree": 0}}, "all methods": {"on_each_member's_sign": {"agree": 2, "disagree": 0}, "on_each_pair's_order": {"agree": 1, "disagree": 0}}, "HSE06-D3(BJ) against r²SCAN+rVV10": {"on_each_member's_sign": {"agree": 2, "disagree": 0}, "on_each_pair's_order": {"agree": 1, "disagree": 0}, "mean_difference": 0.02, "mean_absolute_difference_as_percent_of_the_mean_size": 3.4, "mean_absolute_difference_in_changes_between_members_as_percent_of_their_mean_size": 42.9}, "rev-vdW-DF2 against r²SCAN+rVV10": {"on_each_member's_sign": {"agree": 2, "disagree": 0}, "on_each_pair's_order": {"agree": 1, "disagree": 0}, "mean_difference": -0.33, "mean_absolute_difference_as_percent_of_the_mean_size": 18.9, "mean_absolute_difference_in_changes_between_members_as_percent_of_their_mean_size": 7.1}, "RPBE against r²SCAN+rVV10": {"on_each_member's_sign": {"agree": 2, "disagree": 0}, "on_each_pair's_order": {"agree": 1, "disagree": 0}, "mean_difference": -0.295, "mean_absolute_difference_as_percent_of_the_mean_size": 16.9, "mean_absolute_difference_in_changes_between_members_as_percent_of_their_mean_size": 25.0}}}, {"quantity": "the largest rise on the whole way from the reactants to the products, any desorption included, in eV", "methods_and_checks": ["Plane-wave PAW DFT on slabs in the DFT code, with no zero-point terms. A learned potential proposed the structures, r²SCAN+rVV10 converged them, and any other method is a single point on those. This sort of step missed our check against measurements. Against 6 measured barriers to the desorption of H₂ from Si, Ge and diamond, and of HCl and HBr from Ge, with zero-point terms added and the lowest of our mechanisms for each, r²SCAN+rVV10 was off by 0.33 eV on average (15% of their mean size), and too high in 4. On the same structures the error was 0.34 eV (15%) in HSE06-D3(BJ), 0.43 eV (19%) in rev-vdW-DF2, 0.49 eV (21%) in RPBE. Of 8 differences over 0.3 eV between those cases, r²SCAN+rVV10 had the right sign in 8, and was off by 0.63 eV (39%) on average. Most of the references rest on desorption peaks with an assumed prefactor, and are uncertain by about 15%. The largest misses, on diamond, are each for one mechanism. RPBE has no dispersion term, so can put a state that dispersion binds, as it does a large adsorbed molecule, far too high. The methods' agreement is therefore also counted without it."], "members": [{"member": "Cl* + H* → HCl(g), at neighbouring atoms of two dimers in one row (Ge–Cl and Ge–H)", "note": "Its own record lists a doubt. Its saddle is very loose, or another motion's.", "r²SCAN+rVV10": 1.89, "HSE06-D3(BJ)": 1.85, "rev-vdW-DF2": 1.55, "RPBE": 1.56}, {"member": "H* + H* → H₂(g), at neighbouring atoms of two dimers in one row (Ge–H and Ge–H)", "note": "Its own record lists a doubt.", "r²SCAN+rVV10": 1.61, "HSE06-D3(BJ)": 1.69, "rev-vdW-DF2": 1.29, "RPBE": 1.35}], "agreement": {"margin": 0.03, "all methods but RPBE": {"on_each_member's_sign": {"agree": 2, "disagree": 0}, "on_each_pair's_order": {"agree": 1, "disagree": 0}}, "all methods": {"on_each_member's_sign": {"agree": 2, "disagree": 0}, "on_each_pair's_order": {"agree": 1, "disagree": 0}}, "HSE06-D3(BJ) against r²SCAN+rVV10": {"on_each_member's_sign": {"agree": 2, "disagree": 0}, "on_each_pair's_order": {"agree": 1, "disagree": 0}, "mean_difference": 0.02, "mean_absolute_difference_as_percent_of_the_mean_size": 3.4, "mean_absolute_difference_in_changes_between_members_as_percent_of_their_mean_size": 42.9}, "rev-vdW-DF2 against r²SCAN+rVV10": {"on_each_member's_sign": {"agree": 2, "disagree": 0}, "on_each_pair's_order": {"agree": 1, "disagree": 0}, "mean_difference": -0.33, "mean_absolute_difference_as_percent_of_the_mean_size": 18.9, "mean_absolute_difference_in_changes_between_members_as_percent_of_their_mean_size": 7.1}, "RPBE against r²SCAN+rVV10": {"on_each_member's_sign": {"agree": 2, "disagree": 0}, "on_each_pair's_order": {"agree": 1, "disagree": 0}, "mean_difference": -0.295, "mean_absolute_difference_as_percent_of_the_mean_size": 16.9, "mean_absolute_difference_in_changes_between_members_as_percent_of_their_mean_size": 25.0}}}, {"quantity": "the reaction energy, in eV", "methods_and_checks": ["Plane-wave PAW DFT on slabs in the DFT code, with no zero-point terms. A learned potential proposed the structures, r²SCAN+rVV10 converged them, and any other method is a single point on those. This sort of step missed our check against measurements. Against 6 measured barriers to the desorption of H₂ from Si, Ge and diamond, and of HCl and HBr from Ge, with zero-point terms added and the lowest of our mechanisms for each, r²SCAN+rVV10 was off by 0.33 eV on average (15% of their mean size), and too high in 4. On the same structures the error was 0.34 eV (15%) in HSE06-D3(BJ), 0.43 eV (19%) in rev-vdW-DF2, 0.49 eV (21%) in RPBE. Of 8 differences over 0.3 eV between those cases, r²SCAN+rVV10 had the right sign in 8, and was off by 0.63 eV (39%) on average. Most of the references rest on desorption peaks with an assumed prefactor, and are uncertain by about 15%. The largest misses, on diamond, are each for one mechanism. RPBE has no dispersion term, so can put a state that dispersion binds, as it does a large adsorbed molecule, far too high. The methods' agreement is therefore also counted without it."], "members": [{"member": "Cl* + H* → HCl(g), at neighbouring atoms of two dimers in one row (Ge–Cl and Ge–H)", "note": "Its own record lists a doubt.", "r²SCAN+rVV10": 1.87, "HSE06-D3(BJ)": 1.85, "rev-vdW-DF2": 1.49, "RPBE": 1.22}, {"member": "H* + H* → H₂(g), at neighbouring atoms of two dimers in one row (Ge–H and Ge–H)", "note": "Its own record lists a doubt.", "r²SCAN+rVV10": 1.21, "HSE06-D3(BJ)": 1.2, "rev-vdW-DF2": 0.77, "RPBE": 0.66}], "agreement": {"margin": 0.03, "all methods but RPBE": {"on_each_member's_sign": {"agree": 2, "disagree": 0}, "on_each_pair's_order": {"agree": 1, "disagree": 0}}, "all methods": {"on_each_member's_sign": {"agree": 2, "disagree": 0}, "on_each_pair's_order": {"agree": 1, "disagree": 0}}, "HSE06-D3(BJ) against r²SCAN+rVV10": {"on_each_member's_sign": {"agree": 2, "disagree": 0}, "on_each_pair's_order": {"agree": 1, "disagree": 0}, "mean_difference": -0.015, "mean_absolute_difference_as_percent_of_the_mean_size": 1.0, "mean_absolute_difference_in_changes_between_members_as_percent_of_their_mean_size": 1.5}, "rev-vdW-DF2 against r²SCAN+rVV10": {"on_each_member's_sign": {"agree": 2, "disagree": 0}, "on_each_pair's_order": {"agree": 1, "disagree": 0}, "mean_difference": -0.41, "mean_absolute_difference_as_percent_of_the_mean_size": 26.6, "mean_absolute_difference_in_changes_between_members_as_percent_of_their_mean_size": 9.1}, "RPBE against r²SCAN+rVV10": {"on_each_member's_sign": {"agree": 2, "disagree": 0}, "on_each_pair's_order": {"agree": 1, "disagree": 0}, "mean_difference": -0.6, "mean_absolute_difference_as_percent_of_the_mean_size": 39.0, "mean_absolute_difference_in_changes_between_members_as_percent_of_their_mean_size": 15.2}}}]}